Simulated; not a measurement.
{"formula": "Sc12Ni6Ag", "space_group": "Im-3", "property": "a calculation that gave no result", "of": {"calculation": "magnetocrystalline anisotropy", "settings": {"functional": "r2SCAN", "self-consistent": false}}, "method": {"name": "magnetocrystalline anisotropy, for the crystal as relaxed in r²SCAN", "program": "dft"}, "caution": "The crystal's structure or ground state is in some doubt; see the notes after the results.", "structure": {"cell": {"a": 8.982}, "sites": [["Sc", "24g", 0, 0.1866, 0.2979], ["Ni", "12e", 0.1312, 0, 0.5], ["Ag", "2a", 0, 0, 0]], "relaxed_in": "r²SCAN", "starting_structure": "a calculated one from the Alexandria database"}, "ground_state": {"method": "r²SCAN", "program": "dft", "energy_above_hull_meV_per_atom": 41, "magnetic_order": "ferromagnetic", "kind_of_order_is_decided_in_this_method": false}, "notes_on_the_results": {"notes": ["No orbital moments are given, since the spins' response to spin–orbit coupling could not be solved. By its cubic symmetry the crystal has no anisotropy of second order.", "The remaining notes are on the crystal's structure and ground state.", "The magnetic order is undecided, since a rougher run with opposed spins, which are slight within the atomic spheres, ended near or below parallel spins and wasn't followed up. DFT often gives a metal weak moments that the real one lacks, so this one's may not be real."]}, "run_times": {"this_calculation": ["r²SCAN single point with force-theorem magnetic anisotropy, stopped by an error (19 atoms, 5×5×5 k-mesh, spin-polarised): 54 s on 16 vCPUs (Intel Xeon)."]}}